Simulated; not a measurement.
{"formula": "La15GdO24", "space_group": "C2", "property": "piezoelectric response", "method": {"name": "r²SCAN, from the Berry phases and stresses of strained cells, the Born charges and the vibrations at Γ, at 0 K, with those charges from Berry phases, and with the electronic permittivity in HSE06, in its magnetic order", "program": "dft", "known_error": "In our tests of r²SCAN on three crystals like wurtzite, d₃₃ was 2 to 20% from the measured one, and a soft crystal's coefficients, or those whose electrons' and atoms' parts largely cancel, can be much further off; none of those tests was on a magnet."}, "notes": ["Perturbation theory here doesn't take r²SCAN with spin, so the electronic permittivity, on which k² and g rest in part, is HSE06's. In our tests HSE06's electronic permittivity was 5% below the measured one in MnO, and 7 to 25% below PBEsol+U's in four oxides.", "The coefficients are the independent ones of one domain, in Voigt's notation, with x along a and y in the plane of a and b. e is for a held strain, and d for a free crystal. Both change sign in the inverted crystal.", "The remaining notes are on the crystal's structure and ground state.", "The gap in r²SCAN is typically 20 to 30% too narrow, by our tests.", "r²SCAN can choose the wrong magnetic order, or give one to a crystal that really has none."], "caution": "Some of these results are doubtful; see the notes after them.", "structure": {"cell": {"a": 16.01, "b": 11.339, "c": 11.338, "beta": 134.86}, "sites": [["La", "2a", 0, 0.0005, 0], ["La", "2a", 0, 0.5, 0], ["La", "2b", 0, 0.5573, 0.5], ["La", "4c", 0.0006, 0.2776, 0.7494], ["La", "4c", 0.0019, 0.7813, 0.7497], ["La", "4c", 0.2198, 0.0301, 0.4716], ["La", "4c", 0.2222, 0.5286, 0.973], ["La", "4c", 0.2493, 0.2775, 0.7768], ["La", "4c", 0.2484, 0.7808, 0.7193], ["Gd", "2b", 0, 0.0606, 0.5], ["O", "4c", 0.0974, 0.9126, 0.4916], ["O", "4c", 0.1025, 0.1506, 0.2134], ["O", "4c", 0.1024, 0.4068, 0.7128], ["O", "4c", 0.1022, 0.6507, 0.9911], ["O", "4c", 0.1256, 0.1346, 0.769], ["O", "4c", 0.129, 0.4184, 0.2776], ["O", "4c", 0.1282, 0.6415, 0.4794], ["O", "4c", 0.1289, 0.9182, 0.9823], ["O", "4c", 0.1348, 0.1758, 0.5162], ["O", "4c", 0.1394, 0.3799, 0.0175], ["O", "4c", 0.1405, 0.6762, 0.7617], ["O", "4c", 0.14, 0.8804, 0.2638]], "relaxed_in": "r²SCAN", "starting_structure": "a guess, made by putting other elements into another crystal's structure, and relaxing or resizing it with learned potentials"}, "values": {"largest_longitudinal_e_C_per_m2": 0.07, "largest_longitudinal_d_pC_per_N": 0.4, "largest_shear_d_pC_per_N": 0.7, "size_of_hydrostatic_d_pC_per_N": 0.5, "largest_longitudinal_g_mV_m_per_N": 2.7, "largest_thickness_coupling_k2_percent": 0.0, "largest_shear_thickness_coupling_k2_percent": 0.0, "largest_clamped_film_e31f_C_per_m2": 0.03, "largest_harvesting_figure_GPa": 0.0, "e_C_per_m2": {"e14": -0.01, "e16": -0.02, "e21": -0.05, "e22": -0.06, "e23": -0.06, "e25": 0.0, "e34": -0.04, "e36": 0.0}, "d_pC_per_N": {"d14": -0.2, "d16": -0.4, "d21": -0.1, "d22": -0.2, "d23": -0.2, "d25": 0.1, "d34": -0.7, "d36": 0.0}, "elastic_constants_GPa": {"C11": 181, "C12": 96.2, "C13": 81.9, "C22": 165, "C23": 98.0, "C33": 183, "C44": 51.8, "C55": 34.7, "C66": 48.6, "C15": 0.1, "C25": 0.0, "C35": 0.1, "C46": -0.2}}, "ground_state": {"method": "r²SCAN", "program": "dft", "energy_above_hull_meV_per_atom": 5, "magnetic_order": "ferromagnetic", "kind_of_order_is_decided_in_this_method": false}, "notes_on_the_results": {"notes": ["The longitudinal e is largest in size along (x, y, z) = (0.08, 0.79, 0.61), at −0.07 C/m². Of that, +0.01 comes from the electrons with the atoms held, and −0.08 from the atoms' shifts.", "A plate's most nearly longitudinal thickness vibration has a coupling k² of under 0.1%, however the plate is cut. A shear thickness vibration's k² is under 0.1% in any cut.", "In a film that its substrate holds in the plane, the transverse coefficient e₃₁,f, which is the charge on its faces for a stretch in the plane, is up to 0.03 C/m² in size, with the film's normal along b. The harvesting figure e₃₁,f²/ε is under 0.1 GPa.", "In size, the largest longitudinal d is 0.4 pC/N, along (x, y, z) = (0.09, 0.67, 0.74). The largest voltage coefficient g of a plate with electrodes on its faces, which is d over the free crystal's permittivity, both along its normal, is 2.7 mV m/N, along (x, y, z) = (0.09, 0.67, 0.74). The largest shear coefficient of any cut is 0.7 pC/N in size, with the field along (x, y, z) = (0.22, 0.00, 0.97), and the shear in a plane that contains the field. The hydrostatic coefficient, which is the polarisation that an equal pressure on all sides gives, is 0.5 pC/N in size. For a field along the polar axis, in whichever sense gives the larger result, the least of the three principal strain coefficients is 0.1 pC/N. That is no further from zero than its error of 0.8 pC/N, so its sign isn't settled.", "No total e here reaches 0.1 C/m², and two programs' values can differ by 0.02 C/m², so e and the figures that follow from it are rough.", "For comparison, the crystal was relaxed again and calculated wholly in PBEsol. Its volume there is 2.5% smaller. Its gap on the k-mesh is then 3.41 eV. That gives a largest longitudinal e of 0.07 C/m² and d of 0.4 pC/N. That relaxation, and any run in PBEsol with phonons or Berry phases, count in this record's times, but not in its values.", "The remaining notes are on the crystal's structure and ground state.", "The magnetic order is undecided, since the lowest states are too close to rank with confidence. The spins lie 9.8 Å or more apart and hardly couple, so they would be paramagnetic at all but the lowest temperatures."]}, "run_times": {"this_property": ["r²SCAN finite-difference Γ-point phonons with their ground state (40 atoms, 16 k-points, spin-polarised): 75 min on 16 vCPUs (Intel Xeon).", "r²SCAN single point with Berry-phase polarisation, 130 runs (40 atoms, 3×3×3 k-mesh, spin-polarised): 61 s to 3.2 min each on 16 vCPUs, summing to 4.0 h.", "HSE06 single point (40 atoms, 4 k-points, spin-polarised): 90 s on 16 vCPUs (Intel Xeon).", "HSE06 DFPT permittivity and Born charges with their ground state (40 atoms, 4 k-points, further k-points of its own for the field's response, spin-polarised): 17 min on 32 vCPUs (Intel Xeon).", "PBEsol single point, 2 runs (40 atoms, spin-polarised): 23 s (16 k-points) and 59 s (4×4×4 k-mesh) on 16 vCPUs (AMD EPYC).", "PBEsol relaxation (40 atoms, 16 k-points, spin-polarised, 5 steps): 36 s on 16 vCPUs (AMD EPYC).", "PBEsol single point with band energies, 2 runs (40 atoms, 4×4×4 k-mesh, spin-polarised): 96 s (bands at 11 k-points) and 2.2 min (bands at 53 k-points) on 16 vCPUs (AMD EPYC).", "PBEsol DFPT Γ-point phonons, permittivity and Born charges with their ground state (40 atoms, 16 k-points, further k-points of its own for the field's response, spin-polarised): 8.7 min on 16 vCPUs (Intel Xeon).", "PBEsol single point with Berry-phase polarisation, 9 runs (40 atoms, 3×3×3 k-mesh, spin-polarised): 34 s to 1.8 min each on 16 vCPUs (Intel Xeon), summing to 9.2 min.", "Together these used 100 vCPU-hours."]}}